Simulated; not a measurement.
{"series": "A molecule breaks one of a surface atom's bonds (the etchant: H₂O; the surface: Ge(110), with one H on each top Ge atom; the site: 1; the bond: to *GeH (a chain bond); the atom's end groups: H; the atom's bonds to the solid: 3)", "what_changes": "the proton's relay", "about": "These values are gathered from the members' own records, and the series may have further members that aren't given here. A pair of members is compared in the methods that have both. The methods disagree on it if two put it in opposite orders, each by more than any stated margin, and it's otherwise too close to tell if one is within that margin. Signs are counted likewise. A percentage is null where the mean size is within the margin. Agreement between methods doesn't show that they're right.", "quantities": [{"quantity": "the barrier from the lowest earlier minimum on the surface to the saddle, in eV", "methods_and_checks": ["Plane-wave PAW DFT on slabs in VASP 6.6.1, with no zero-point terms. A learned potential proposed the structures, r²SCAN+rVV10 converged them, and any other method is a single point on those. Where 17 saddles from the same search were set against experiments, mostly for small molecules on silicon and metals, r²SCAN+rVV10's energy from the gas was off by 0.38 eV on average (70% of their mean size), and too low in 16. Against seven measured activation energies of eliminations from silanes, halodisilanes and germanes in the gas, r²SCAN+rVV10 with zero-point terms was off by 0.18 eV on average (8%), and missed our mark on the changes between like reactions (0.28 eV off, or about 100% of their mean size). On those molecules ωB97M-V (7%) and CCSD(T) (5%) met our marks. The highest step of one atom's removal didn't predict the measured activation energies of eight whole etches of Si and SiO₂, and missed our mark. Three of those, all by halogens or their atoms, had a stage for which no path to a stable product was found, and the other five were off by 0.8 eV on average (about 80%). These checks, and any counts of repeated searches, are from calculations in our DFT code, another code. The quickest 26 of 28 steps that were searched afresh in both codes had the same sort of outcome, though in one a search found only a part of the path. Their r²SCAN+rVV10 barriers and other energies differed by a mean 0.018 eV (under 2%), and by at most 0.05 eV but for two reaction energies (0.13 and 0.28 eV), whose searches probably found different products. The other 2 weren't compared. RPBE has no dispersion term, so can put a state that dispersion binds, as it does a large adsorbed molecule, far too high. The methods' agreement is therefore also counted without it. A value “on a cluster” is a hybrid's on the slab, corrected to the named method on a cluster that is cut from it, and so isn't independent of that hybrid's."], "members": [{"member": "H₂O", "r²SCAN+rVV10": 1.97, "HSE06-D3(BJ)": 2.11, "rev-vdW-DF2": 1.9, "RPBE": 2.4, "ωB97M-V on a cluster": 2.23}, {"member": "none", "r²SCAN+rVV10": 1.83, "HSE06-D3(BJ)": 1.96, "rev-vdW-DF2": 1.76, "RPBE": 2.12, "ωB97M-V on a cluster": 2.0}], "agreement": {"margin": 0.03, "all methods but RPBE and ωB97M-V on a cluster": {"on_each_member's_sign": {"agree": 2, "disagree": 0}, "on_each_pair's_order": {"agree": 1, "disagree": 0}}, "all methods": {"on_each_member's_sign": {"agree": 2, "disagree": 0}, "on_each_pair's_order": {"agree": 1, "disagree": 0}}, "HSE06-D3(BJ) against r²SCAN+rVV10": {"on_each_member's_sign": {"agree": 2, "disagree": 0}, "on_each_pair's_order": {"agree": 1, "disagree": 0}, "mean_difference": 0.135, "mean_absolute_difference_as_percent_of_the_mean_size": 7.1, "mean_absolute_difference_in_changes_between_members_as_percent_of_their_mean_size": 7.1}, "rev-vdW-DF2 against r²SCAN+rVV10": {"on_each_member's_sign": {"agree": 2, "disagree": 0}, "on_each_pair's_order": {"agree": 1, "disagree": 0}, "mean_difference": -0.07, "mean_absolute_difference_as_percent_of_the_mean_size": 3.7, "mean_absolute_difference_in_changes_between_members_as_percent_of_their_mean_size": 0.0}, "RPBE against r²SCAN+rVV10": {"on_each_member's_sign": {"agree": 2, "disagree": 0}, "on_each_pair's_order": {"agree": 1, "disagree": 0}, "mean_difference": 0.36, "mean_absolute_difference_as_percent_of_the_mean_size": 18.9, "mean_absolute_difference_in_changes_between_members_as_percent_of_their_mean_size": 100.0}, "ωB97M-V on a cluster against r²SCAN+rVV10": {"on_each_member's_sign": {"agree": 2, "disagree": 0}, "on_each_pair's_order": {"agree": 1, "disagree": 0}, "mean_difference": 0.215, "mean_absolute_difference_as_percent_of_the_mean_size": 11.3, "mean_absolute_difference_in_changes_between_members_as_percent_of_their_mean_size": 64.3}}}, {"quantity": "the largest rise on the whole way from the reactants to the products, any desorption included, in eV", "methods_and_checks": ["Plane-wave PAW DFT on slabs in VASP 6.6.1, with no zero-point terms. A learned potential proposed the structures, r²SCAN+rVV10 converged them, and any other method is a single point on those. Where 17 saddles from the same search were set against experiments, mostly for small molecules on silicon and metals, r²SCAN+rVV10's energy from the gas was off by 0.38 eV on average (70% of their mean size), and too low in 16. Against seven measured activation energies of eliminations from silanes, halodisilanes and germanes in the gas, r²SCAN+rVV10 with zero-point terms was off by 0.18 eV on average (8%), and missed our mark on the changes between like reactions (0.28 eV off, or about 100% of their mean size). On those molecules ωB97M-V (7%) and CCSD(T) (5%) met our marks. The highest step of one atom's removal didn't predict the measured activation energies of eight whole etches of Si and SiO₂, and missed our mark. Three of those, all by halogens or their atoms, had a stage for which no path to a stable product was found, and the other five were off by 0.8 eV on average (about 80%). These checks, and any counts of repeated searches, are from calculations in our DFT code, another code. The quickest 26 of 28 steps that were searched afresh in both codes had the same sort of outcome, though in one a search found only a part of the path. Their r²SCAN+rVV10 barriers and other energies differed by a mean 0.018 eV (under 2%), and by at most 0.05 eV but for two reaction energies (0.13 and 0.28 eV), whose searches probably found different products. The other 2 weren't compared. RPBE has no dispersion term, so can put a state that dispersion binds, as it does a large adsorbed molecule, far too high. The methods' agreement is therefore also counted without it. A value “on a cluster” is a hybrid's on the slab, corrected to the named method on a cluster that is cut from it, and so isn't independent of that hybrid's."], "members": [{"member": "H₂O", "r²SCAN+rVV10": 1.97, "HSE06-D3(BJ)": 2.11, "rev-vdW-DF2": 1.9, "RPBE": 2.4, "ωB97M-V on a cluster": 2.23}, {"member": "none", "r²SCAN+rVV10": 1.83, "HSE06-D3(BJ)": 1.96, "rev-vdW-DF2": 1.76, "RPBE": 2.17, "ωB97M-V on a cluster": 2.0}], "agreement": {"margin": 0.03, "all methods but RPBE and ωB97M-V on a cluster": {"on_each_member's_sign": {"agree": 2, "disagree": 0}, "on_each_pair's_order": {"agree": 1, "disagree": 0}}, "all methods": {"on_each_member's_sign": {"agree": 2, "disagree": 0}, "on_each_pair's_order": {"agree": 1, "disagree": 0}}, "HSE06-D3(BJ) against r²SCAN+rVV10": {"on_each_member's_sign": {"agree": 2, "disagree": 0}, "on_each_pair's_order": {"agree": 1, "disagree": 0}, "mean_difference": 0.135, "mean_absolute_difference_as_percent_of_the_mean_size": 7.1, "mean_absolute_difference_in_changes_between_members_as_percent_of_their_mean_size": 7.1}, "rev-vdW-DF2 against r²SCAN+rVV10": {"on_each_member's_sign": {"agree": 2, "disagree": 0}, "on_each_pair's_order": {"agree": 1, "disagree": 0}, "mean_difference": -0.07, "mean_absolute_difference_as_percent_of_the_mean_size": 3.7, "mean_absolute_difference_in_changes_between_members_as_percent_of_their_mean_size": 0.0}, "RPBE against r²SCAN+rVV10": {"on_each_member's_sign": {"agree": 2, "disagree": 0}, "on_each_pair's_order": {"agree": 1, "disagree": 0}, "mean_difference": 0.385, "mean_absolute_difference_as_percent_of_the_mean_size": 20.3, "mean_absolute_difference_in_changes_between_members_as_percent_of_their_mean_size": 64.3}, "ωB97M-V on a cluster against r²SCAN+rVV10": {"on_each_member's_sign": {"agree": 2, "disagree": 0}, "on_each_pair's_order": {"agree": 1, "disagree": 0}, "mean_difference": 0.215, "mean_absolute_difference_as_percent_of_the_mean_size": 11.3, "mean_absolute_difference_in_changes_between_members_as_percent_of_their_mean_size": 64.3}}}, {"quantity": "the saddle's energy from the gas, in eV", "methods_and_checks": ["Plane-wave PAW DFT on slabs in VASP 6.6.1, with no zero-point terms. A learned potential proposed the structures, r²SCAN+rVV10 converged them, and any other method is a single point on those. Where 17 saddles from the same search were set against experiments, mostly for small molecules on silicon and metals, r²SCAN+rVV10's energy from the gas was off by 0.38 eV on average (70% of their mean size), and too low in 16. Against seven measured activation energies of eliminations from silanes, halodisilanes and germanes in the gas, r²SCAN+rVV10 with zero-point terms was off by 0.18 eV on average (8%), and missed our mark on the changes between like reactions (0.28 eV off, or about 100% of their mean size). On those molecules ωB97M-V (7%) and CCSD(T) (5%) met our marks. The highest step of one atom's removal didn't predict the measured activation energies of eight whole etches of Si and SiO₂, and missed our mark. Three of those, all by halogens or their atoms, had a stage for which no path to a stable product was found, and the other five were off by 0.8 eV on average (about 80%). These checks, and any counts of repeated searches, are from calculations in our DFT code, another code. The quickest 26 of 28 steps that were searched afresh in both codes had the same sort of outcome, though in one a search found only a part of the path. Their r²SCAN+rVV10 barriers and other energies differed by a mean 0.018 eV (under 2%), and by at most 0.05 eV but for two reaction energies (0.13 and 0.28 eV), whose searches probably found different products. The other 2 weren't compared. RPBE has no dispersion term, so can put a state that dispersion binds, as it does a large adsorbed molecule, far too high. The methods' agreement is therefore also counted without it. A value “on a cluster” is a hybrid's on the slab, corrected to the named method on a cluster that is cut from it, and so isn't independent of that hybrid's."], "members": [{"member": "H₂O", "r²SCAN+rVV10": 1.44, "HSE06-D3(BJ)": 1.62, "rev-vdW-DF2": 1.42, "RPBE": 2.31, "ωB97M-V on a cluster": 1.74}, {"member": "none", "r²SCAN+rVV10": 1.68, "HSE06-D3(BJ)": 1.83, "rev-vdW-DF2": 1.63, "RPBE": 2.17, "ωB97M-V on a cluster": 1.87}], "agreement": {"margin": 0.03, "all methods but RPBE and ωB97M-V on a cluster": {"on_each_member's_sign": {"agree": 2, "disagree": 0}, "on_each_pair's_order": {"agree": 1, "disagree": 0}}, "all methods": {"on_each_member's_sign": {"agree": 2, "disagree": 0}, "on_each_pair's_order": {"agree": 0, "disagree": 1}}, "HSE06-D3(BJ) against r²SCAN+rVV10": {"on_each_member's_sign": {"agree": 2, "disagree": 0}, "on_each_pair's_order": {"agree": 1, "disagree": 0}, "mean_difference": 0.165, "mean_absolute_difference_as_percent_of_the_mean_size": 10.6, "mean_absolute_difference_in_changes_between_members_as_percent_of_their_mean_size": 12.5}, "rev-vdW-DF2 against r²SCAN+rVV10": {"on_each_member's_sign": {"agree": 2, "disagree": 0}, "on_each_pair's_order": {"agree": 1, "disagree": 0}, "mean_difference": -0.035, "mean_absolute_difference_as_percent_of_the_mean_size": 2.2, "mean_absolute_difference_in_changes_between_members_as_percent_of_their_mean_size": 12.5}, "RPBE against r²SCAN+rVV10": {"on_each_member's_sign": {"agree": 2, "disagree": 0}, "on_each_pair's_order": {"agree": 0, "disagree": 1}, "mean_difference": 0.68, "mean_absolute_difference_as_percent_of_the_mean_size": 43.6, "mean_absolute_difference_in_changes_between_members_as_percent_of_their_mean_size": 158.3}, "ωB97M-V on a cluster against r²SCAN+rVV10": {"on_each_member's_sign": {"agree": 2, "disagree": 0}, "on_each_pair's_order": {"agree": 1, "disagree": 0}, "mean_difference": 0.245, "mean_absolute_difference_as_percent_of_the_mean_size": 15.7, "mean_absolute_difference_in_changes_between_members_as_percent_of_their_mean_size": 45.8}}}, {"quantity": "the adsorption energy, in eV", "methods_and_checks": ["Plane-wave PAW DFT on slabs in VASP 6.6.1, with no zero-point terms. A learned potential proposed the structures, r²SCAN+rVV10 converged them, and any other method is a single point on those. Where 17 saddles from the same search were set against experiments, mostly for small molecules on silicon and metals, r²SCAN+rVV10's energy from the gas was off by 0.38 eV on average (70% of their mean size), and too low in 16. Against seven measured activation energies of eliminations from silanes, halodisilanes and germanes in the gas, r²SCAN+rVV10 with zero-point terms was off by 0.18 eV on average (8%), and missed our mark on the changes between like reactions (0.28 eV off, or about 100% of their mean size). On those molecules ωB97M-V (7%) and CCSD(T) (5%) met our marks. The highest step of one atom's removal didn't predict the measured activation energies of eight whole etches of Si and SiO₂, and missed our mark. Three of those, all by halogens or their atoms, had a stage for which no path to a stable product was found, and the other five were off by 0.8 eV on average (about 80%). These checks, and any counts of repeated searches, are from calculations in our DFT code, another code. The quickest 26 of 28 steps that were searched afresh in both codes had the same sort of outcome, though in one a search found only a part of the path. Their r²SCAN+rVV10 barriers and other energies differed by a mean 0.018 eV (under 2%), and by at most 0.05 eV but for two reaction energies (0.13 and 0.28 eV), whose searches probably found different products. The other 2 weren't compared. RPBE has no dispersion term, so can put a state that dispersion binds, as it does a large adsorbed molecule, far too high. The methods' agreement is therefore also counted without it. A value “on a cluster” is a hybrid's on the slab, corrected to the named method on a cluster that is cut from it, and so isn't independent of that hybrid's."], "members": [{"member": "H₂O", "r²SCAN+rVV10": -0.54, "HSE06-D3(BJ)": -0.49, "rev-vdW-DF2": -0.48, "RPBE": -0.08, "ωB97M-V on a cluster": -0.49}, {"member": "none", "r²SCAN+rVV10": -0.15, "HSE06-D3(BJ)": -0.13, "rev-vdW-DF2": -0.13, "RPBE": 0.04, "ωB97M-V on a cluster": -0.14}], "agreement": {"margin": 0.03, "all methods but RPBE and ωB97M-V on a cluster": {"on_each_member's_sign": {"agree": 2, "disagree": 0}, "on_each_pair's_order": {"agree": 1, "disagree": 0}}, "all methods": {"on_each_member's_sign": {"agree": 1, "disagree": 1}, "on_each_pair's_order": {"agree": 1, "disagree": 0}}, "HSE06-D3(BJ) against r²SCAN+rVV10": {"on_each_member's_sign": {"agree": 2, "disagree": 0}, "on_each_pair's_order": {"agree": 1, "disagree": 0}, "mean_difference": 0.035, "mean_absolute_difference_as_percent_of_the_mean_size": 10.1, "mean_absolute_difference_in_changes_between_members_as_percent_of_their_mean_size": 7.7}, "rev-vdW-DF2 against r²SCAN+rVV10": {"on_each_member's_sign": {"agree": 2, "disagree": 0}, "on_each_pair's_order": {"agree": 1, "disagree": 0}, "mean_difference": 0.04, "mean_absolute_difference_as_percent_of_the_mean_size": 11.6, "mean_absolute_difference_in_changes_between_members_as_percent_of_their_mean_size": 10.3}, "RPBE against r²SCAN+rVV10": {"on_each_member's_sign": {"agree": 1, "disagree": 1}, "on_each_pair's_order": {"agree": 1, "disagree": 0}, "mean_difference": 0.325, "mean_absolute_difference_as_percent_of_the_mean_size": 94.2, "mean_absolute_difference_in_changes_between_members_as_percent_of_their_mean_size": 69.2}, "ωB97M-V on a cluster against r²SCAN+rVV10": {"on_each_member's_sign": {"agree": 2, "disagree": 0}, "on_each_pair's_order": {"agree": 1, "disagree": 0}, "mean_difference": 0.03, "mean_absolute_difference_as_percent_of_the_mean_size": 8.7, "mean_absolute_difference_in_changes_between_members_as_percent_of_their_mean_size": 10.3}}}, {"quantity": "the reaction energy, in eV", "methods_and_checks": ["Plane-wave PAW DFT on slabs in VASP 6.6.1, with no zero-point terms. A learned potential proposed the structures, r²SCAN+rVV10 converged them, and any other method is a single point on those. Where 17 saddles from the same search were set against experiments, mostly for small molecules on silicon and metals, r²SCAN+rVV10's energy from the gas was off by 0.38 eV on average (70% of their mean size), and too low in 16. Against seven measured activation energies of eliminations from silanes, halodisilanes and germanes in the gas, r²SCAN+rVV10 with zero-point terms was off by 0.18 eV on average (8%), and missed our mark on the changes between like reactions (0.28 eV off, or about 100% of their mean size). On those molecules ωB97M-V (7%) and CCSD(T) (5%) met our marks. The highest step of one atom's removal didn't predict the measured activation energies of eight whole etches of Si and SiO₂, and missed our mark. Three of those, all by halogens or their atoms, had a stage for which no path to a stable product was found, and the other five were off by 0.8 eV on average (about 80%). These checks, and any counts of repeated searches, are from calculations in our DFT code, another code. The quickest 26 of 28 steps that were searched afresh in both codes had the same sort of outcome, though in one a search found only a part of the path. Their r²SCAN+rVV10 barriers and other energies differed by a mean 0.018 eV (under 2%), and by at most 0.05 eV but for two reaction energies (0.13 and 0.28 eV), whose searches probably found different products. The other 2 weren't compared. RPBE has no dispersion term, so can put a state that dispersion binds, as it does a large adsorbed molecule, far too high. The methods' agreement is therefore also counted without it. A value “on a cluster” is a hybrid's on the slab, corrected to the named method on a cluster that is cut from it, and so isn't independent of that hybrid's. A relay comes back unchanged, so it can't change this energy. Any differences here only show which forms of the surface and the product each case's search found."], "members": [{"member": "H₂O", "r²SCAN+rVV10": 0.95, "HSE06-D3(BJ)": 1.05, "rev-vdW-DF2": 1.0, "RPBE": 1.47, "ωB97M-V on a cluster": 0.97}, {"member": "none", "r²SCAN+rVV10": 0.94, "HSE06-D3(BJ)": 1.04, "rev-vdW-DF2": 0.97, "RPBE": 1.46, "ωB97M-V on a cluster": 0.91}], "agreement": {"margin": 0.03, "all methods but RPBE and ωB97M-V on a cluster": {"on_each_member's_sign": {"agree": 2, "disagree": 0}, "on_each_pair's_order": {"agree": 0, "disagree": 0, "too_close_to_tell": 1}}, "all methods": {"on_each_member's_sign": {"agree": 2, "disagree": 0}, "on_each_pair's_order": {"agree": 0, "disagree": 0, "too_close_to_tell": 1}}, "HSE06-D3(BJ) against r²SCAN+rVV10": {"on_each_member's_sign": {"agree": 2, "disagree": 0}, "on_each_pair's_order": {"agree": 0, "disagree": 0, "too_close_to_tell": 1}, "mean_difference": 0.1, "mean_absolute_difference_as_percent_of_the_mean_size": 10.6, "mean_absolute_difference_in_changes_between_members_as_percent_of_their_mean_size": null}, "rev-vdW-DF2 against r²SCAN+rVV10": {"on_each_member's_sign": {"agree": 2, "disagree": 0}, "on_each_pair's_order": {"agree": 0, "disagree": 0, "too_close_to_tell": 1}, "mean_difference": 0.04, "mean_absolute_difference_as_percent_of_the_mean_size": 4.2, "mean_absolute_difference_in_changes_between_members_as_percent_of_their_mean_size": null}, "RPBE against r²SCAN+rVV10": {"on_each_member's_sign": {"agree": 2, "disagree": 0}, "on_each_pair's_order": {"agree": 0, "disagree": 0, "too_close_to_tell": 1}, "mean_difference": 0.52, "mean_absolute_difference_as_percent_of_the_mean_size": 55.0, "mean_absolute_difference_in_changes_between_members_as_percent_of_their_mean_size": null}, "ωB97M-V on a cluster against r²SCAN+rVV10": {"on_each_member's_sign": {"agree": 2, "disagree": 0}, "on_each_pair's_order": {"agree": 0, "disagree": 0, "too_close_to_tell": 1}, "mean_difference": -0.005, "mean_absolute_difference_as_percent_of_the_mean_size": 2.6, "mean_absolute_difference_in_changes_between_members_as_percent_of_their_mean_size": null}}}]}